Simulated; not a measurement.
{"property": "capture of carriers at a defect's level", "host": "monoclinic HfO₂", "formula": "HfO2", "space_group": "P2_1/c", "defect": "C on a site of O", "symbol": "C_O", "level": "(+2/+1)", "lies_on": "site 2 of O's 2 kinds (3 Hf at a mean 2.08 Å in the crystal)", "series": ["Capture at the levels of C_O in monoclinic HfO₂", "Capture at the (+2/+1) level of C_O in monoclinic HfO₂, alone and with a neighbouring defect", "Capture at the (+2/+1) level of defects on a site of O in monoclinic HfO₂", "Capture at the (+2/+1) level of C on an anion's site, in several hosts"], "method": "Every value is calculated by DFT, and not measured, in our plane-wave PAW DFT code. Each is under its method's name: the screened hybrid HSE06; DD-r²SCAN, which is r²SCAN with a share of 1/ε∞ = 0.22 of unscreened exact exchange; the middle-range hybrid HISS; or plain r²SCAN, whose gap is too narrow. The cell has 144 sites, on r²SCAN's lattice, with one mean-value k-point and smooth cutoffs centred on 510 eV (HSE06 and HISS) and 540 eV (DD-r²SCAN and r²SCAN). Each charge's start came from a search of many sites, shapes and spins in r²SCAN and HSE06, on an earlier build. HSE06 relaxed those starts. To find two states that a downhill path joins, one charge's structure is then given the other charge and relaxed. Each method relaxed both states at those spins, and followed each along the line through the minima, with closed shells kept unpolarised. Lower electronic states were searched for at both minima's structures, and not at the other points. The points take a looser SCF tolerance than the default, which moved a test's energy by under 0.2 meV. Where the carrier leaves its orbital on the defect, the difference of the two curves is extended as a straight line. Levels have Kumagai and Oba's correction (Phys. Rev. B 89, 195205), and count from that method's own band edges. The ions beyond the cell are added, as a second vibration that a point charge displaces, to the relaxation energies, Huang–Rhys factors, light, barriers and cross-sections. Cross-sections follow Alkauskas, Yan and Van de Walle (Phys. Rev. B 90, 075202), on each method's anharmonic curves. All take HSE06's electron–phonon coupling with the bands within 26 meV of the edge, uncorrected for the cell's charge, and a point charge's Sommerfeld factor at HSE06's harmonic mean mass. That analysis is by our own code. There is no spin–orbit coupling, dispersion term, vibrational entropy or narrowing of the gap by vibrations.", "lab_check": {"result": "This kind missed most of the marks that were set before it was compared with measurements. Only its levels passed. The figures are HSE06's, mostly for Si, Ge and GaN, and no gate oxide or silicon nitride was checked.", "levels": "Passed in HSE06 and DD-r²SCAN, and missed in the other two. 55 of 57 were found, and missed by 0.13 eV on average (10% of the gap), and by up to 0.67. DD-r²SCAN's missed by 0.13, HISS's by 0.18 and r²SCAN's by 0.28. Differences within a host missed by 0.14 eV, which is 90% of their mean size, though those over 0.2 eV had the right sign in 93% of pairs. The only three in oxides (Ga₂O₃ and ZnO) were all about 0.4 eV too shallow (34 to 71% of their depth). HSE06's gaps of GaN and AlN are 8% too narrow, and the other hybrids' 5 to 16% too wide. Oxides' gaps may be further off.", "relaxation_energies": "Missed. 20 were too large by 0.17 eV on average (53% of the measured mean), as an offset and not a factor, and the other hybrids' were larger still. In GaN about 0.07 eV of that comes from how the measured ones are defined. Changes within a host were good to 28%, and those over 0.1 eV had the right sign in 96% of pairs. Ten phonon energies were 37% too low, largely as they leave out the ions beyond the cell.", "light": "Missed. All 16 energies were too low, by 0.45 eV on average (17%; DD-r²SCAN's missed by 12% and HISS's by 11%) and by up to 1.3 in ZnO, though changes over 0.2 eV within a host all had the right sign. Ten widths in GaN were within 11% on average, but their order was unreliable.", "cross_sections": "Missed badly. 30 of 44 got a value. The 16 that release under three times their relaxation energy were off by a median factor of 10, and by up to 10⁵. The other 14 were off by a median factor of about 6,000, and by up to 10¹⁰ or more, nearly all too low, as were all 7 at attractive centres.", "barriers": "Missed. The cross-sections' own had a value for only 11, which missed by 0.02 eV on average, or as much as their size. Of the 16 classical barriers on the curves, 8 were under 0.1 eV, and the rest were 0.12 to 2.3 eV. So a high barrier or a small cross-section here doesn't show that the real capture is slow."}, "known_error": "A random sample, of 69 levels of 25 defects, was repeated in HSE06 in a cell about twice as large, at one k-point. In gaps over 2 eV the levels moved by 0.3% of the gap on average, the relaxation energies by 1.5% of their mean and the barriers by 5% of theirs. In narrower gaps those were 1.3%, 7% and 27%, the last mostly in a few cases. Cross-sections typically moved under twofold, but at worst by over 10⁵ (in Ge). By the later, fuller set of those repeats, about one in nine distances between the minima, and one in seven Huang–Rhys factors, moved by 10% or more. Searching 26 crossings in all coordinates changed their barriers by about 20% of their mean, and lowered 5 by over 0.1 eV. In a small cell, VASP's HSE06 repeated 172 sums of the two relaxation energies to 0.3% of their mean in the wider gaps, and to 0.5% in the narrower. In one more it ended in another electronic state, and was 55% higher. A barrier that rests on an extended curve is rough. Searching 61 defects again, with three times the random moves, found a lower state at 7 of their 183 stable charges (4%).", "definitions": "Q is the mass-weighted distance along the straight line from the higher charge's minimum (x = 0) to the lower's (x = 1). A charge's relaxation energy is its energy at the other's structure above its own minimum. Its phonon energy is from the cell's curvature along Q about that minimum, and its Huang–Rhys factor counts the phonons in its relaxation. A barrier on the curves is the least classical energy at which the two states meet, with the carrier at its band's edge. Tunnelling or a crossing off the line can make a real activation energy far lower, and a repulsive centre's field adds to it. Marcus's is (released − λ)²/4λ, for the mean relaxation energy λ, where the two are within twofold. A capture is inverted if it releases more than the final charge's relaxation energy. Light's energies are vertical ones, between the level and that band's edge. They're given where they lie in the gap and both charges keep the carrier on the defect, and don't show that it glows. A width is at half height, for a Gaussian. It takes one vibration along the line for all those in the cell, and so is narrower than they would give wherever soft and stiff ones both take part. A cross-section is for direct capture by many phonons alone, into one final structure, and is the coefficient over √(3kT/m), with the density-of-states mass. It leaves out capture through excited or hydrogen-like states, other vibrations, Auger capture and light, so a real one can be far larger. The carrier is taken to be in its band, though many oxides trap holes by themselves. A host's atom between the sites, with an empty site beside it, has sometimes just swung aside by about 1 Å, with its bonds whole. A small v is a vacancy.", "notes_with_values_in_HSE06_unless_they_name_another_method": ["In this host HSE06 traps a hole with no defect, about 0.11 eV from its band's edge. So a defect binds one only by as much as its level is deeper than that.", "Some of these results are doubtful; see the notes after them."], "band_gap_eV": {"HSE06": 5.72, "DD-r²SCAN": 6.58, "HISS": 6.58, "r²SCAN": 4.59}, "level_above_valence_band_eV": {"HSE06": 2.76, "DD-r²SCAN": 3.08, "HISS": 3.3, "r²SCAN": 1.92}, "distance_between_the_minima_u½Å": {"HSE06": 2.62, "DD-r²SCAN": 2.61, "HISS": 2.59, "r²SCAN": 2.61}, "longest_move_of_an_atom_Å": {"HSE06": 0.18, "DD-r²SCAN": 0.18, "HISS": 0.17, "r²SCAN": 0.18}, "part_of_each_relaxation_energy_from_ions_beyond_the_cell_eV": 0.28, "states": [{"charge": 2, "net_spin_μB": 0, "structure_in_HSE06": "One C lies 0.91 Å from a 3-fold site of O, with 1 O at 1.32 Å and 2 Hf at 2.19 to 2.26 Å.", "relaxation_energy_eV": {"HSE06": 1.25, "DD-r²SCAN": 1.3, "HISS": 1.33, "r²SCAN": 1.17}, "phonon_energy_meV": {"HSE06": 35, "DD-r²SCAN": 36, "HISS": 37, "r²SCAN": 34}, "Huang_Rhys_factor": {"HSE06": 31.0, "DD-r²SCAN": 31.0, "HISS": 32.0, "r²SCAN": 29.0}}, {"charge": 1, "net_spin_μB": 1, "structure_in_HSE06": "One C lies 0.85 Å from a 3-fold site of O, with 1 O at 1.46 Å and 2 Hf at 2.14 to 2.20 Å.", "relaxation_energy_eV": {"HSE06": 1.23, "DD-r²SCAN": 1.27, "HISS": 1.31, "r²SCAN": 1.17}, "phonon_energy_meV": {"HSE06": 33, "DD-r²SCAN": 34, "HISS": 35, "r²SCAN": 32}, "Huang_Rhys_factor": {"HSE06": 32.0, "DD-r²SCAN": 32.0, "HISS": 33.0, "r²SCAN": 31.0}}], "electron_capture": {"reaction": "C_O(+2) + e⁻ → C_O(+1)", "centre": "attractive", "energy_released_eV": {"HSE06": 2.96, "DD-r²SCAN": 3.5, "HISS": 3.28, "r²SCAN": 2.67}, "barrier_rests_on_an_extended_curve_in": "DD-r²SCAN", "Marcus's_barrier_eV": {"HSE06": 0.6, "DD-r²SCAN": 0.95, "HISS": 0.73, "r²SCAN": 0.48}, "emitted_light_eV": {"HSE06": 1.74, "DD-r²SCAN": 2.22, "HISS": 1.97, "r²SCAN": 1.5}, "its_width_at_0_K_eV": {"HSE06": 0.55, "DD-r²SCAN": 0.56, "HISS": 0.57, "r²SCAN": 0.53}, "absorbed_light_that_frees_the_carrier_eV": {"HSE06": 4.21, "DD-r²SCAN": 4.79, "HISS": 4.62, "r²SCAN": 3.84}, "doubts_on_the_cross_section": "An attractive centre often captures much faster through its hydrogen-like states.", "direct_multiphonon_cross_section_at_300_K_cm²": {"HSE06": 1.5e-20, "DD-r²SCAN": 6.5e-24, "HISS": 8.7e-22, "r²SCAN": 3e-19}, "its_range_among_the_hybrids_in_decades": 3.4, "in_HSE06": {"coupling_eV_per_u½Å": 0.012, "coupling_taken_at": "C_O(+1)", "Sommerfeld_factor_at_300_K": 21.0, "coefficient_at_300_K_cm³_per_s": 1.4e-13, "cross_section_cm²": {"150 K": 2.4e-21, "450 K": 1.3e-19}, "its_activation_energy_near_300_K_eV": 0.11}}, "hole_capture": {"reaction": "C_O(+1) + h⁺ → C_O(+2)", "centre": "repulsive", "energy_released_eV": {"HSE06": 2.76, "DD-r²SCAN": 3.08, "HISS": 3.3, "r²SCAN": 1.92}, "Marcus's_barrier_eV": {"HSE06": 0.47, "DD-r²SCAN": 0.63, "HISS": 0.74, "r²SCAN": 0.12}, "emitted_light_eV": {"HSE06": 1.51, "DD-r²SCAN": 1.79, "HISS": 1.96, "r²SCAN": 0.75}, "its_width_at_0_K_eV": {"HSE06": 0.55, "DD-r²SCAN": 0.56, "HISS": 0.58, "r²SCAN": 0.53}, "absorbed_light_that_frees_the_carrier_eV": {"HSE06": 3.98, "DD-r²SCAN": 4.36, "HISS": 4.6, "r²SCAN": 3.08}, "direct_multiphonon_cross_section_at_300_K_cm²": {"HSE06": 8.2e-23, "DD-r²SCAN": 2e-24, "HISS": "under 1e-24", "r²SCAN": 2.8e-19}, "in_HSE06": {"coupling_eV_per_u½Å": 0.014, "coupling_taken_at": "C_O(+2)", "Sommerfeld_factor_at_300_K": 0.0014, "coefficient_at_300_K_cm³_per_s": 5.4e-16, "cross_section_cm²": {"150 K": 1.1e-24, "450 K": 1.7e-21}, "its_activation_energy_near_300_K_eV": 0.19}}, "agreement_between_methods": {"the_level_lies": {"in the gap's lower half": "HSE06, DD-r²SCAN and r²SCAN", "in the gap's upper half": "HISS"}, "the_lower_barrier_on_the_curves_is": {"the hole's": "HSE06, DD-r²SCAN, HISS and r²SCAN"}, "the_electron's_capture_is": {"inverted": "HSE06, DD-r²SCAN, HISS and r²SCAN"}, "the_hole's_capture_is": {"inverted": "HSE06, DD-r²SCAN, HISS and r²SCAN"}, "range_of_λ_among_the_hybrids_as_percent_of_its_mean": 7}, "atoms_in_HSE06": {"orbital_that_takes_the_carrier": "By Löwdin's projections at x = 0.5 and one k-point, which can make like atoms differ, it has 61% on C1 (mostly p) and 8% on O1 (mostly p), and 1% on the half of the atoms that is furthest from the defect.", "bonds_and_near_distances_that_change_most_Å_from_+2_to_+1": ["Hf4–C1 3.105 → 2.956", "Hf5–C1 3.158 → 3.021", "O1–C1 1.323 → 1.457", "Hf3–C1 3.021 → 3.138", "Hf1–O1 2.325 → 2.218", "Hf3–O1 2.295 → 2.211"], "columns": "atom | place at x = 0, in Å from the defect's middle | move to x = 1, in Å | moments at x = 0 and 1, in μB | Bader charges likewise", "nearest_atoms": ["C1 | 0.00 0.00 0.00 | -0.12 0.12 -0.05 | 0.00 0.57 | 0.02 -0.57", "O1 | -0.23 -0.33 1.26 | -0.05 -0.10 0.03 | 0.00 0.09 | -1.32 -1.27", "Hf1 | -1.47 -1.61 -0.24 | 0.04 0.04 0.00 | 0.00 0.07 | 2.62 2.60", "Hf2 | 1.80 1.24 -0.56 | -0.08 -0.03 0.02 | 0.00 0.06 | 2.69 2.68", "O2 | 0.42 -2.43 0.07 | -0.02 -0.12 0.04 | 0.00 0.03 | -1.35 -1.36", "O3 | 2.39 -0.30 0.80 | -0.01 -0.01 0.00 | 0.00 0.01 | -1.38 -1.39", "O4 | 0.47 2.65 0.11 | 0.07 0.15 -0.05 | 0.00 0.03 | -1.34 -1.35", "Hf3 | 1.30 -1.88 1.97 | -0.04 0.01 -0.03 | 0.00 0.02 | 2.76 2.77", "Hf4 | -0.88 0.80 -2.87 | 0.00 -0.01 0.04 | 0.00 0.01 | 2.76 2.76", "Hf5 | -1.78 0.83 2.47 | 0.05 -0.04 -0.06 | 0.00 0.02 | 2.78 2.78"]}, "curves_in_HSE06": {"columns": "x | Q in u½Å | the cell's energy in eV above its own minimum, of C_O(+2) | of C_O(+1). Brackets mark a point that the curve leaves out, as one charge's electrons are changing their state there or before it, and a dash one that wasn't obtained.", "points": ["-1.60 | -4.20 | 2.583 | –", "-0.76 | -2.00 | 0.600 | 2.874", "-0.37 | -0.98 | 0.144 | 1.773", "0.00 | 0.00 | 0.000 | 0.942", "0.25 | 0.65 | 0.063 | 0.528", "0.50 | 1.31 | 0.249 | 0.233", "0.75 | 1.96 | 0.552 | 0.058", "1.00 | 2.62 | 0.963 | 0.000", "1.39 | 3.64 | 1.794 | 0.135", "1.82 | 4.77 | 2.955 | 0.590", "2.28 | 5.97 | 4.362 | 1.387", "2.77 | 7.27 | (5.967) | 2.584"]}, "host_crystal": {"primitive_cell_Å": ["5.1136 0.0000 -0.0068", "0.0000 5.1816 0.0000", "-0.8647 0.0000 5.2237"], "supercell_matrix": [[-1, 2, -1], [1, 2, 1], [2, -1, -1]], "nearest_image_Å": 12.4, "means_over_directions_in_r²SCAN": {"optical_permittivity": 4.55, "static_permittivity": 17.6, "mean_longitudinal_optical_phonon_meV": 83}, "masses_of_one_band_and_valley_in_HSE06": {"electron": {"density_of_states": 1.6, "harmonic_mean": 1.3}, "hole": {"density_of_states": 3.1, "harmonic_mean": 2.7}}}, "notes_on_the_results": {"notes_with_values_in_HSE06_unless_they_name_another_method": ["This C_O(+2) lies 0.03 eV above the lowest that was found at that charge. The level between the two charges' lowest states is at 2.79 eV from the valence band's edge.", "C_O(+2) is never the lowest charge (a negative U), by at least 0.09 eV: +3 and +1 are equal at 2.89 eV from the valence band's edge.", "In the search for starts C_O(+2) had another spin within 0.1 eV, so its spin is undecided.", "At its own structure C_O(+2) has a lower electronic state than the one whose values are given: by 0.08 eV in DD-r²SCAN (net spin 0 μB), 0.03 eV in HISS (net spin 0 μB) and 0.05 eV in r²SCAN (net spin 0 μB).", "At the other charge's structure C_O(+2) has a lower electronic state than the one whose values are given: by 0.10 eV in HSE06 (net spin 0 μB), 0.22 eV in DD-r²SCAN (net spin 0 μB), 0.14 eV in HISS (net spin 0 μB) and 0.17 eV in r²SCAN (net spin 0 μB).", "When the lowest C_O(+2) was given an electron, it relaxed to a state 0.14 eV above the lowest C_O(+1)."]}, "run_times": ["HSE06 relaxation and search for lower electronic states in our DFT code, 4 runs (144 atoms): 31 to 51 s each on one H100.", "HSE06 in our DFT code: both charges' relaxations, the points of both curves, and the searches for lower electronic states (144 atoms): 333 s on one H100.", "HSE06 relaxation of the perfect supercell, and band edges in the primitive cell, in our DFT code (144 atoms): 19 s on one H200.", "HSE06 electron–phonon couplings with the band edges in our DFT code (144 atoms): 162 s on one H100.", "DD-r²SCAN in our DFT code: both charges' relaxations, the points of both curves, and the searches for lower electronic states (144 atoms): 496 s on one H100.", "DD-r²SCAN relaxation of the perfect supercell, and band edges in the primitive cell, in our DFT code (144 atoms): 17 s on one H200.", "HISS in our DFT code: both charges' relaxations, the points of both curves, and the searches for lower electronic states (144 atoms): 491 s on one H100.", "HISS relaxation of the perfect supercell, and band edges in the primitive cell, in our DFT code (144 atoms): 49 s on one H200.", "r²SCAN in our DFT code: both charges' relaxations, the points of both curves, and the searches for lower electronic states (144 atoms): 2,002 s on 32 vCPUs (Intel Xeon).", "r²SCAN relaxation of the perfect supercell, and band edges in the primitive cell, in our DFT code (144 atoms): 20 s on 32 vCPUs (AMD EPYC)."]}